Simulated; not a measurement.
{"material": "amorphous Al₀.₉Si₀.₁O₀.₉₄N₀.₄ on 4H-SiC", "family": "amorphous insulators on GaN and silicon carbide", "design": {"channel": "4H-SiC", "host": "Al", "guest": "Si", "share": 0.1, "nitrogen": 0.3}, "what": "one periodic stack of amorphous Al₀.₉Si₀.₁O₀.₉₄N₀.₄ and 4H-SiC(0001), with two interfaces", "formula": "Al46C120H24N24O55Si125", "method": "Quenched from the melt with the learned potential PET-MAD, and partly relaxed in r²SCAN with the channel's inner planes held. The barriers use this stack's line-up, HSE06 edges for the channel, and dielectric-dependent PBE0 edges for the vibrating glass. The channel is two mirrored halves, whose backs are capped with hydrogen and face each other across a gap.", "check_against_measurements": {"summary": "Barriers for holes were compared with 18 photoemission values from three groups, mostly of simple oxides on GaN. A change of insulator within one group's values was 0.63 eV off, against 1.03 eV for predicting no change, but among the metal oxides alone it was hardly better than predicting no change. Barriers for electrons failed the same check (1.6 eV off, no better than no change), and oxynitrides, the interface's own dipole and the other properties are unchecked.", "properties": {"barrier for holes": {"bar": "missed, with an error in a change of 0.63 eV, where 0.5 was allowed and predicting no change gives 1.03", "least_change_taken_as_resolved": "0.65 eV"}}, "failed": {"barrier for electrons": "an error in a change of 1.63 eV, against a bar of 0.50 and 1.60 for predicting no change"}}, "known_limit": "Against 12 measured cases on GaN and SiC, ten of this method's conduction edges were within about 0.8 eV, as often high as low. MgO's was about 3 eV too low, and that of an oxide of Al and Ti 1.5 eV too high. So a change in the barrier for electrons between insulators was no better than predicting none.", "caveats": ["By our own rule, a cell is partly crystallised if its cations' strongest Bragg peak is over half a perfect crystal's. Glassy ones have 0.15 to 0.4 of it, and some lie between.", "The hybrid's gaps of these glasses can miss those of real films by about 2 eV either way. Silica's is 9.9 eV against a measured 8.9 (Afanas'ev and Stesmans, 2000), and MgO's barriers on GaN are 2.3 eV for holes and 0.1 for electrons, against a measured 1.2 and 2.8 (Supardan and colleagues, 2019)."], "against_photoemission": "This very pair wasn't compared. In the check's Al₂O₃ on 4H-SiC, the insulator's conduction edge over the channel's valence edge is 0.82 eV below one group's measured value, and the barrier for holes is 0.71 eV above one group's measured value. Nitrogen moves the valence edge, and this design may miss by another amount.", "quench_ps": 13.8, "partly_crystallised": false, "strongest_bragg_peak_of_the_cations": 0.368, "barriers_ev": {"electrons": 1.276, "holes": 1.2}, "r2scan_gap_at_one_k_point_ev": 2.066, "largest_force_left_ev_angstrom": 0.087, "structure_from_learned_potential": {"lattice_angstrom": [[9.228, 5.328, 0.0], [-9.228, 5.328, 0.0], [0.0, 0.0, 44.492]], "sites_fractional": [["Si", 0.9956, 0.4937, 0.6172], ["Si", 0.158, 0.8276, 0.618], ["Si", 0.0038, 0.0011, 0.6181], ["Si", 0.1681, 0.3351, 0.6168], ["Si", 0.3336, 0.6707, 0.6153], ["Si", 0.3328, 0.1678, 0.6165], ["Si", 0.4966, 0.495, 0.6162], ["Si", 0.6653, 0.8313, 0.6129], ["Si", 0.5019, 0.0, 0.6151], ["Si", 0.6668, 0.33, 0.6134], ["Si", 0.8243, 0.6617, 0.6161], ["Si", 0.8368, 0.1636, 0.6137], ["C", 0.1625, 0.6643, 0.6029], ["C", 0.3297, 0.996, 0.6043], ["C", 0.1671, 0.1664, 0.6021], ["C", 0.3333, 0.5029, 0.6021], ["C", 0.4995, 0.8344, 0.6008], ["C", 0.4989, 0.3296, 0.6012], ["C", 0.6623, 0.6635, 0.6007], ["C", 0.8362, 0.9973, 0.6016], ["C", 0.6675, 0.1636, 0.6007], ["C", 0.8326, 0.4992, 0.6018], ["C", 0.9964, 0.8311, 0.6032], ["C", 0.9999, 0.3327, 0.6015], ["Si", 0.1655, 0.6659, 0.5598], ["Si", 0.3319, 0.9989, 0.5601], ["Si", 0.1665, 0.1665, 0.5598], ["Si", 0.3332, 0.5005, 0.5596], ["Si", 0.4997, 0.8333, 0.5586], ["Si", 0.4994, 0.3327, 0.5591], ["Si", 0.6659, 0.6659, 0.5589], ["Si", 0.8348, 0.9997, 0.559], ["Si", 0.6668, 0.1661, 0.5586], ["Si", 0.8337, 0.5005, 0.5593], ["Si", 0.9997, 0.8333, 0.56], ["Si", 0.0002, 0.3338, 0.5593], ["C", 0.1667, 0.5, 0.5453], ["C", 0.3333, 0.8333, 0.5453], ["C", 0.1667, 1.0, 0.5453], ["C", 0.3333, 0.3333, 0.5453], ["C", 0.5, 0.6667, 0.5453], ["C", 0.5, 0.1667, 0.5453], ["C", 0.6667, 0.5, 0.5453], ["C", 0.8333, 0.8333, 0.5453], ["C", 0.6667, 1.0, 0.5453], ["C", 0.8333, 0.3333, 0.5453], ["C", 0.0, 0.6667, 0.5453], ["C", 0.0, 0.1667, 0.5453], ["Si", 0.1667, 0.5, 0.5027], ["Si", 0.3333, 0.8333, 0.5027], ["Si", 0.1667, 1.0, 0.5027], ["Si", 0.3333, 0.3333, 0.5027], ["Si", 0.5, 0.6667, 0.5027], ["Si", 0.5, 0.1667, 0.5027], ["Si", 0.6667, 0.5, 0.5027], ["Si", 0.8333, 0.8333, 0.5027], ["Si", 0.6667, 1.0, 0.5027], ["Si", 0.8333, 0.3333, 0.5027], ["Si", 0.0, 0.6667, 0.5027], ["Si", 0.0, 0.1667, 0.5027], ["C", 0.1667, 0.6667, 0.4886], ["C", 0.3333, 0.0, 0.4886], ["C", 0.1667, 0.1667, 0.4886], ["C", 0.3333, 0.5, 0.4886], ["C", 0.5, 0.8333, 0.4886], ["C", 0.5, 0.3333, 0.4886], ["C", 0.6667, 0.6667, 0.4886], ["C", 0.8333, 0.0, 0.4886], ["C", 0.6667, 0.1667, 0.4886], ["C", 0.8333, 0.5, 0.4886], ["C", 0.0, 0.8333, 0.4886], ["C", 0.0, 0.3333, 0.4886], ["Si", 0.1667, 0.6667, 0.4461], ["Si", 0.3333, 0.0, 0.4461], ["Si", 0.1667, 0.1667, 0.4461], ["Si", 0.3333, 0.5, 0.4461], ["Si", 0.5, 0.8333, 0.4461], ["Si", 0.5, 0.3333, 0.4461], ["Si", 0.6667, 0.6667, 0.4461], ["Si", 0.8333, 0.0, 0.4461], ["Si", 0.6667, 0.1667, 0.4461], ["Si", 0.8333, 0.5, 0.4461], ["Si", 0.0, 0.8333, 0.4461], ["Si", 0.0, 0.3333, 0.4461], ["C", 1.0, 0.5, 0.4321], ["C", 0.1667, 0.8333, 0.4321], ["C", 0.0, 0.0, 0.4321], ["C", 0.1667, 0.3333, 0.4321], ["C", 0.3333, 0.6667, 0.4321], ["C", 0.3333, 0.1667, 0.4321], ["C", 0.5, 0.5, 0.4321], ["C", 0.6667, 0.8333, 0.4321], ["C", 0.5, 1.0, 0.4321], ["C", 0.6667, 0.3333, 0.4321], ["C", 0.8333, 0.6667, 0.4321], ["C", 0.8333, 0.1667, 0.4321], ["Si", 1.0, 0.5, 0.3896], ["Si", 0.1667, 0.8333, 0.3896], ["Si", 0.0, 0.0, 0.3896], ["Si", 0.1667, 0.3333, 0.3896], ["Si", 0.3333, 0.6667, 0.3896], ["Si", 0.3333, 0.1667, 0.3896], ["Si", 0.5, 0.5, 0.3896], ["Si", 0.6667, 0.8333, 0.3896], ["Si", 0.5, 1.0, 0.3896], ["Si", 0.6667, 0.3333, 0.3896], ["Si", 0.8333, 0.6667, 0.3896], ["Si", 0.8333, 0.1667, 0.3896], ["C", 0.1667, 0.6667, 0.3754], ["C", 0.3333, 0.0, 0.3754], ["C", 0.1667, 0.1667, 0.3754], ["C", 0.3333, 0.5, 0.3754], ["C", 0.5, 0.8333, 0.3754], ["C", 0.5, 0.3333, 0.3754], ["C", 0.6667, 0.6667, 0.3754], ["C", 0.8333, 0.0, 0.3754], ["C", 0.6667, 0.1667, 0.3754], ["C", 0.8333, 0.5, 0.3754], ["C", 0.0, 0.8333, 0.3754], ["C", 0.0, 0.3333, 0.3754], ["H", 0.1667, 0.6667, 0.3513], ["H", 0.3333, 0.0, 0.3513], ["H", 0.1667, 0.1667, 0.3513], ["H", 0.3333, 0.5, 0.3513], ["H", 0.5, 0.8333, 0.3513], ["H", 0.5, 0.3333, 0.3513], ["H", 0.6667, 0.6667, 0.3513], ["H", 0.8333, 0.0, 0.3513], ["H", 0.6667, 0.1667, 0.3513], ["H", 0.8333, 0.5, 0.3513], ["H", 0.0, 0.8333, 0.3513], ["H", 0.0, 0.3333, 0.3513], ["Si", 0.005, 0.5073, 0.9985], ["Si", 0.1748, 0.8411, 0.9999], ["Si", 0.0017, 0.0076, 0.9994], ["Si", 0.1691, 0.3392, 0.0031], ["Si", 0.334, 0.6717, 0.9985], ["Si", 0.3315, 0.1716, 0.9979], ["Si", 0.5058, 0.5093, 0.9982], ["Si", 0.6735, 0.8402, 0.9998], ["Si", 0.5051, 0.0111, 0.0001], ["Si", 0.6703, 0.3406, 0.0003], ["Si", 0.8375, 0.6692, 0.9998], ["Si", 0.8358, 0.1744, 0.0013], ["C", 0.1706, 0.6726, 0.0138], ["C", 0.3371, 0.0081, 0.014], ["C", 0.1679, 0.1706, 0.0145], ["C", 0.3382, 0.508, 0.0139], ["C", 0.5027, 0.839, 0.012], ["C", 0.5005, 0.3387, 0.0126], ["C", 0.6715, 0.6723, 0.0138], ["C", 0.8361, 0.0064, 0.0144], ["C", 0.6696, 0.1736, 0.0149], ["C", 0.8376, 0.5049, 0.0142], ["C", 0.004, 0.8392, 0.0124], ["C", 0.0024, 0.3401, 0.0147], ["Si", 0.1672, 0.6675, 0.0563], ["Si", 0.3341, 0.0018, 0.0564], ["Si", 0.1671, 0.1668, 0.0568], ["Si", 0.3348, 0.502, 0.0566], ["Si", 0.5001, 0.834, 0.0559], ["Si", 0.4996, 0.3341, 0.0558], ["Si", 0.6674, 0.6672, 0.0564], ["Si", 0.8339, 0.0009, 0.0567], ["Si", 0.6668, 0.1677, 0.057], ["Si", 0.834, 0.5007, 0.0565], ["Si", 0.0007, 0.8343, 0.056], ["Si", 0.0001, 0.3348, 0.0569], ["C", 0.1667, 0.5, 0.0706], ["C", 0.3333, 0.8333, 0.0706], ["C", 0.1667, 1.0, 0.0706], ["C", 0.3333, 0.3333, 0.0706], ["C", 0.5, 0.6667, 0.0706], ["C", 0.5, 0.1667, 0.0706], ["C", 0.6667, 0.5, 0.0706], ["C", 0.8333, 0.8333, 0.0706], ["C", 0.6667, 1.0, 0.0706], ["C", 0.8333, 0.3333, 0.0706], ["C", 0.0, 0.6667, 0.0706], ["C", 0.0, 0.1667, 0.0706], ["Si", 0.1667, 0.5, 0.1132], ["Si", 0.3333, 0.8333, 0.1132], ["Si", 0.1667, 1.0, 0.1132], ["Si", 0.3333, 0.3333, 0.1132], ["Si", 0.5, 0.6667, 0.1132], ["Si", 0.5, 0.1667, 0.1132], ["Si", 0.6667, 0.5, 0.1132], ["Si", 0.8333, 0.8333, 0.1132], ["Si", 0.6667, 1.0, 0.1132], ["Si", 0.8333, 0.3333, 0.1132], ["Si", 0.0, 0.6667, 0.1132], ["Si", 0.0, 0.1667, 0.1132], ["C", 0.1667, 0.6667, 0.1274], ["C", 0.3333, 0.0, 0.1274], ["C", 0.1667, 0.1667, 0.1274], ["C", 0.3333, 0.5, 0.1274], ["C", 0.5, 0.8333, 0.1274], ["C", 0.5, 0.3333, 0.1274], ["C", 0.6667, 0.6667, 0.1274], ["C", 0.8333, 0.0, 0.1274], ["C", 0.6667, 0.1667, 0.1274], ["C", 0.8333, 0.5, 0.1274], ["C", 0.0, 0.8333, 0.1274], ["C", 0.0, 0.3333, 0.1274], ["Si", 0.1667, 0.6667, 0.1698], ["Si", 0.3333, 0.0, 0.1698], ["Si", 0.1667, 0.1667, 0.1698], ["Si", 0.3333, 0.5, 0.1698], ["Si", 0.5, 0.8333, 0.1698], ["Si", 0.5, 0.3333, 0.1698], ["Si", 0.6667, 0.6667, 0.1698], ["Si", 0.8333, 0.0, 0.1698], ["Si", 0.6667, 0.1667, 0.1698], ["Si", 0.8333, 0.5, 0.1698], ["Si", 0.0, 0.8333, 0.1698], ["Si", 0.0, 0.3333, 0.1698], ["C", 1.0, 0.5, 0.1838], ["C", 0.1667, 0.8333, 0.1838], ["C", 0.0, 0.0, 0.1838], ["C", 0.1667, 0.3333, 0.1838], ["C", 0.3333, 0.6667, 0.1838], ["C", 0.3333, 0.1667, 0.1838], ["C", 0.5, 0.5, 0.1838], ["C", 0.6667, 0.8333, 0.1838], ["C", 0.5, 1.0, 0.1838], ["C", 0.6667, 0.3333, 0.1838], ["C", 0.8333, 0.6667, 0.1838], ["C", 0.8333, 0.1667, 0.1838], ["Si", 1.0, 0.5, 0.2264], ["Si", 0.1667, 0.8333, 0.2264], ["Si", 0.0, 0.0, 0.2264], ["Si", 0.1667, 0.3333, 0.2264], ["Si", 0.3333, 0.6667, 0.2264], ["Si", 0.3333, 0.1667, 0.2264], ["Si", 0.5, 0.5, 0.2264], ["Si", 0.6667, 0.8333, 0.2264], ["Si", 0.5, 1.0, 0.2264], ["Si", 0.6667, 0.3333, 0.2264], ["Si", 0.8333, 0.6667, 0.2264], ["Si", 0.8333, 0.1667, 0.2264], ["C", 0.1667, 0.6667, 0.2405], ["C", 0.3333, 0.0, 0.2405], ["C", 0.1667, 0.1667, 0.2405], ["C", 0.3333, 0.5, 0.2405], ["C", 0.5, 0.8333, 0.2405], ["C", 0.5, 0.3333, 0.2405], ["C", 0.6667, 0.6667, 0.2405], ["C", 0.8333, 0.0, 0.2405], ["C", 0.6667, 0.1667, 0.2405], ["C", 0.8333, 0.5, 0.2405], ["C", 0.0, 0.8333, 0.2405], ["C", 0.0, 0.3333, 0.2405], ["H", 0.1667, 0.6667, 0.2646], ["H", 0.3333, 0.0, 0.2646], ["H", 0.1667, 0.1667, 0.2646], ["H", 0.3333, 0.5, 0.2646], ["H", 0.5, 0.8333, 0.2646], ["H", 0.5, 0.3333, 0.2646], ["H", 0.6667, 0.6667, 0.2646], ["H", 0.8333, 0.0, 0.2646], ["H", 0.6667, 0.1667, 0.2646], ["H", 0.8333, 0.5, 0.2646], ["H", 0.0, 0.8333, 0.2646], ["H", 0.0, 0.3333, 0.2646], ["Al", 0.8046, 0.838, 0.8751], ["O", 0.3072, 0.2574, 0.7039], ["Al", 0.3362, 0.9075, 0.8736], ["O", 0.6974, 0.8446, 0.963], ["Al", 0.28, 0.6094, 0.8346], ["O", 0.6697, 0.6544, 0.8618], ["O", 0.8629, 0.548, 0.8641], ["N", 0.8053, 0.6517, 0.655], ["O", 0.8007, 0.2475, 0.854], ["O", 0.1886, 0.5545, 0.6999], ["O", 0.9687, 0.6435, 0.7676], ["Al", 0.0273, 0.7021, 0.8744], ["O", 0.7616, 0.4133, 0.7485], ["Al", 0.1879, 0.778, 0.8063], ["N", 0.7032, 0.0462, 0.8069], ["O", 0.9936, 0.1793, 0.9232], ["N", 0.1683, 0.601, 0.798], ["Al", 0.1226, 0.9661, 0.8408], ["Al", 0.4786, 0.1614, 0.8436], ["Si", 0.2382, 0.4143, 0.8897], ["O", 0.1311, 0.282, 0.8685], ["Al", 0.3649, 0.65, 0.7172], ["N", 0.7281, 0.9452, 0.8616], ["O", 0.6039, 0.3441, 0.8575], ["Al", 0.8555, 0.5164, 0.9366], ["O", 0.9281, 0.6429, 0.7018], ["Al", 0.4485, 0.7802, 0.7801], ["O", 0.0008, 0.0274, 0.9625], ["N", 0.739, 0.6744, 0.7507], ["O", 0.6763, 0.3446, 0.9633], ["O", 0.5076, 0.1892, 0.92], ["N", 0.5039, 0.4901, 0.6536], ["O", 0.6519, 0.8235, 0.6504], ["N", 0.6363, 0.8884, 0.7567], ["O", 0.83, 0.1787, 0.9643], ["N", 0.3213, 0.3577, 0.9156], ["N", 0.1976, 0.752, 0.8509], ["O", 0.7782, 0.2983, 0.6987], ["O", 0.1962, 0.2947, 0.7594], ["Al", 0.6688, 0.1935, 0.9385], ["O", 0.493, 0.3875, 0.7555], ["N", 0.4812, 0.7588, 0.8213], ["O", 0.0275, 0.3833, 0.7577], ["Si", 0.5981, 0.9294, 0.8368], ["Al", 0.1558, 0.1853, 0.6767], ["O", 0.0163, 0.6605, 0.9134], ["N", 0.3845, 0.6083, 0.7561], ["N", 0.5425, 0.1287, 0.7374], ["O", 0.5312, 0.5352, 0.8006], ["Al", 0.0165, 0.2173, 0.7446], ["O", 0.8322, 0.1505, 0.6511], ["O", 0.8282, 0.6551, 0.9623], ["Al", 0.954, 0.806, 0.6759], ["O", 0.6817, 0.3168, 0.6503], ["N", 0.3139, 0.1654, 0.9584], ["O", 0.3382, 0.7123, 0.6524], ["O", 0.3358, 0.1802, 0.6535], ["Al", 0.4277, 0.0811, 0.773], ["O", 0.6996, 0.0606, 0.918], ["Si", 0.7727, 0.9539, 0.7869], ["Al", 0.4726, 0.3356, 0.9347], ["O", 0.5279, 0.0066, 0.6526], ["Al", 0.6864, 0.511, 0.8773], ["Al", 0.1455, 0.2714, 0.8305], ["Al", 0.2156, 0.4664, 0.7772], ["Al", 0.9851, 0.3445, 0.9354], ["N", 0.5242, 0.017, 0.8577], ["O", 0.9846, 0.8532, 0.8675], ["O", 0.7572, 0.5273, 0.8091], ["Al", 0.6957, 0.6827, 0.9416], ["Al", 0.9828, 0.4925, 0.7802], ["N", 0.166, 0.3331, 0.6541], ["Al", 0.3621, 0.0235, 0.9406], ["Al", 0.6109, 0.6832, 0.8255], ["N", 0.9937, 0.4917, 0.657], ["N", 0.5042, 0.2097, 0.8041], ["O", 0.1559, 0.1206, 0.8188], ["Al", 0.6359, 0.6612, 0.6698], ["O", 0.9836, 0.217, 0.8124], ["O", 0.6096, 0.3857, 0.7001], ["N", 0.5078, 0.523, 0.9589], ["Al", 0.5425, 0.5757, 0.7611], ["Al", 0.8282, 0.0105, 0.9371], ["O", 0.1626, 0.4728, 0.9164], ["O", 0.5234, 0.6881, 0.6959], ["Al", 0.5774, 0.3968, 0.7934], ["Al", 0.1611, 0.6591, 0.6712], ["Al", 0.8681, 0.7135, 0.7934], ["O", 0.2026, 0.8488, 0.9631], ["O", 0.8513, 0.3586, 0.8056], ["Al", 0.3208, 0.2548, 0.7435], ["O", 0.1302, 0.8035, 0.6567], ["N", 0.9293, 0.023, 0.7624], ["Al", 0.7058, 0.0881, 0.8795], ["O", 0.3044, 0.8756, 0.913], ["N", 0.0681, 0.8579, 0.8043], ["Al", 0.8172, 0.4841, 0.6744], ["N", 0.0079, 0.2, 0.7028], ["O", 0.3627, 0.8923, 0.783], ["N", 0.0083, 0.9999, 0.6579], ["N", 0.0114, 0.5156, 0.9601], ["Al", 0.515, 0.8429, 0.6745], ["O", 0.326, 0.5591, 0.8695], ["O", 0.2599, 0.4396, 0.815], ["O", 0.6813, 0.0092, 0.6947], ["Al", 0.5729, 0.9782, 0.729], ["Al", 0.8463, 0.5974, 0.7381], ["Al", 0.3227, 0.4955, 0.9447], ["Al", 0.0992, 0.0257, 0.7834], ["Al", 0.7829, 0.8528, 0.7381], ["O", 0.2972, 0.047, 0.8587], ["Al", 0.1662, 0.6946, 0.9385], ["O", 0.6847, 0.5196, 0.9166], ["O", 0.3178, 0.6553, 0.9604], ["Si", 0.836, 0.2081, 0.8201], ["Al", 0.6901, 0.1623, 0.67], ["Al", 0.4534, 0.3349, 0.677], ["Si", 0.6593, 0.2948, 0.7244], ["Al", 0.1544, 0.1908, 0.9418], ["O", 0.8282, 0.3455, 0.9193], ["O", 0.2617, 0.0836, 0.7606], ["O", 0.8363, 0.8635, 0.6998], ["O", 0.5122, 0.0363, 0.9633], ["Al", 0.7789, 0.4097, 0.837], ["O", 0.4132, 0.8363, 0.7092], ["O", 0.1738, 0.3436, 0.9657], ["N", 0.7762, 0.8184, 0.8061], ["Al", 0.8677, 0.0362, 0.6815], ["O", 0.7915, 0.8362, 0.9151], ["Al", 0.0643, 0.377, 0.6807]]}, "structure_after_r2scan": {"lattice_angstrom": [[9.228, 5.328, 0.0], [-9.228, 5.328, 0.0], [0.0, 0.0, 44.492]], "sites_fractional": [["Si", 0.9956, 0.4914, 0.6173], ["Si", 0.1585, 0.8259, 0.6182], ["Si", 0.0032, 0.9987, 0.6182], ["Si", 0.1672, 0.3324, 0.6171], ["Si", 0.3338, 0.6689, 0.6153], ["Si", 0.3323, 0.166, 0.6165], ["Si", 0.4961, 0.4926, 0.6166], ["Si", 0.6646, 0.8293, 0.6132], ["Si", 0.5014, 0.9982, 0.6154], ["Si", 0.6665, 0.328, 0.6137], ["Si", 0.8242, 0.6599, 0.6164], ["Si", 0.8359, 0.1614, 0.6139], ["C", 0.1627, 0.6626, 0.603], ["C", 0.3297, 0.9946, 0.6044], ["C", 0.1665, 0.1644, 0.6021], ["C", 0.3329, 0.5008, 0.6023], ["C", 0.4995, 0.8329, 0.6009], ["C", 0.499, 0.3279, 0.6013], ["C", 0.6622, 0.6619, 0.601], ["C", 0.8352, 0.9953, 0.6017], ["C", 0.667, 0.162, 0.6008], ["C", 0.8325, 0.4975, 0.602], ["C", 0.9965, 0.8291, 0.6033], ["C", 0.9991, 0.3303, 0.6016], ["Si", 0.1653, 0.6656, 0.5598], ["Si", 0.332, 0.9987, 0.5602], ["Si", 0.1664, 0.1662, 0.5598], ["Si", 0.3333, 0.5003, 0.5598], ["Si", 0.4997, 0.8331, 0.5587], ["Si", 0.4994, 0.3325, 0.5592], ["Si", 0.6657, 0.6654, 0.5591], ["Si", 0.8346, 0.9993, 0.5592], ["Si", 0.6666, 0.1657, 0.5587], ["Si", 0.8336, 0.5, 0.5594], ["Si", 0.9996, 0.8329, 0.5601], ["Si", 0.0001, 0.3333, 0.5594], ["C", 0.1667, 0.5, 0.5453], ["C", 0.3333, 0.8333, 0.5453], ["C", 0.1667, 1.0, 0.5453], ["C", 0.3333, 0.3333, 0.5453], ["C", 0.5, 0.6667, 0.5453], ["C", 0.5, 0.1667, 0.5453], ["C", 0.6667, 0.5, 0.5453], ["C", 0.8333, 0.8333, 0.5453], ["C", 0.6667, 1.0, 0.5453], ["C", 0.8333, 0.3333, 0.5453], ["C", 0.0, 0.6667, 0.5453], ["C", 0.0, 0.1667, 0.5453], ["Si", 0.1667, 0.5, 0.5027], ["Si", 0.3333, 0.8333, 0.5027], ["Si", 0.1667, 1.0, 0.5027], ["Si", 0.3333, 0.3333, 0.5027], ["Si", 0.5, 0.6667, 0.5027], ["Si", 0.5, 0.1667, 0.5027], ["Si", 0.6667, 0.5, 0.5027], ["Si", 0.8333, 0.8333, 0.5027], ["Si", 0.6667, 1.0, 0.5027], ["Si", 0.8333, 0.3333, 0.5027], ["Si", 0.0, 0.6667, 0.5027], ["Si", 0.0, 0.1667, 0.5027], ["C", 0.1667, 0.6667, 0.4886], ["C", 0.3333, 0.0, 0.4886], ["C", 0.1667, 0.1667, 0.4886], ["C", 0.3333, 0.5, 0.4886], ["C", 0.5, 0.8333, 0.4886], ["C", 0.5, 0.3333, 0.4886], ["C", 0.6667, 0.6667, 0.4886], ["C", 0.8333, 0.0, 0.4886], ["C", 0.6667, 0.1667, 0.4886], ["C", 0.8333, 0.5, 0.4886], ["C", 0.0, 0.8333, 0.4886], ["C", 0.0, 0.3333, 0.4886], ["Si", 0.1667, 0.6667, 0.4461], ["Si", 0.3333, 0.0, 0.4461], ["Si", 0.1667, 0.1667, 0.4461], ["Si", 0.3333, 0.5, 0.4461], ["Si", 0.5, 0.8333, 0.4461], ["Si", 0.5, 0.3333, 0.4461], ["Si", 0.6667, 0.6667, 0.4461], ["Si", 0.8333, 0.0, 0.4461], ["Si", 0.6667, 0.1667, 0.4461], ["Si", 0.8333, 0.5, 0.4461], ["Si", 0.0, 0.8333, 0.4461], ["Si", 0.0, 0.3333, 0.4461], ["C", 1.0, 0.5, 0.4321], ["C", 0.1667, 0.8333, 0.4321], ["C", 0.0, 0.0, 0.4321], ["C", 0.1667, 0.3333, 0.4321], ["C", 0.3333, 0.6667, 0.4321], ["C", 0.3333, 0.1667, 0.4321], ["C", 0.5, 0.5, 0.4321], ["C", 0.6667, 0.8333, 0.4321], ["C", 0.5, 1.0, 0.4321], ["C", 0.6667, 0.3333, 0.4321], ["C", 0.8333, 0.6667, 0.4321], ["C", 0.8333, 0.1667, 0.4321], ["Si", 1.0, 0.5, 0.3896], ["Si", 0.1667, 0.8333, 0.3896], ["Si", 0.0, 0.0, 0.3896], ["Si", 0.1667, 0.3333, 0.3896], ["Si", 0.3333, 0.6667, 0.3896], ["Si", 0.3333, 0.1667, 0.3896], ["Si", 0.5, 0.5, 0.3896], ["Si", 0.6667, 0.8333, 0.3896], ["Si", 0.5, 1.0, 0.3896], ["Si", 0.6667, 0.3333, 0.3896], ["Si", 0.8333, 0.6667, 0.3896], ["Si", 0.8333, 0.1667, 0.3896], ["C", 0.1667, 0.6667, 0.3754], ["C", 0.3333, 0.0, 0.3754], ["C", 0.1667, 0.1667, 0.3754], ["C", 0.3333, 0.5, 0.3754], ["C", 0.5, 0.8333, 0.3754], ["C", 0.5, 0.3333, 0.3754], ["C", 0.6667, 0.6667, 0.3754], ["C", 0.8333, 0.0, 0.3754], ["C", 0.6667, 0.1667, 0.3754], ["C", 0.8333, 0.5, 0.3754], ["C", 0.0, 0.8333, 0.3754], ["C", 0.0, 0.3333, 0.3754], ["H", 0.1667, 0.6667, 0.3513], ["H", 0.3333, 0.0, 0.3513], ["H", 0.1667, 0.1667, 0.3513], ["H", 0.3333, 0.5, 0.3513], ["H", 0.5, 0.8333, 0.3513], ["H", 0.5, 0.3333, 0.3513], ["H", 0.6667, 0.6667, 0.3513], ["H", 0.8333, 0.0, 0.3513], ["H", 0.6667, 0.1667, 0.3513], ["H", 0.8333, 0.5, 0.3513], ["H", 0.0, 0.8333, 0.3513], ["H", 0.0, 0.3333, 0.3513], ["Si", 0.0026, 0.5044, 0.9988], ["Si", 0.1724, 0.838, 0.0002], ["Si", 0.9996, 0.0047, 0.9996], ["Si", 0.1669, 0.336, 0.0032], ["Si", 0.3314, 0.6685, 0.9987], ["Si", 0.3294, 0.1681, 0.9979], ["Si", 0.503, 0.5064, 0.9983], ["Si", 0.6715, 0.8377, 0.0001], ["Si", 0.5028, 0.0079, 0.0003], ["Si", 0.6689, 0.338, 0.0006], ["Si", 0.8348, 0.6666, 1.0], ["Si", 0.8339, 0.1717, 0.0015], ["C", 0.1684, 0.67, 0.0141], ["C", 0.3351, 0.0052, 0.0141], ["C", 0.1664, 0.1681, 0.0146], ["C", 0.3358, 0.5049, 0.014], ["C", 0.5009, 0.8364, 0.012], ["C", 0.4991, 0.3361, 0.0126], ["C", 0.6692, 0.6699, 0.014], ["C", 0.8342, 0.004, 0.0146], ["C", 0.6678, 0.171, 0.015], ["C", 0.8357, 0.5028, 0.0144], ["C", 0.002, 0.8365, 0.0125], ["C", 0.0009, 0.3374, 0.0147], ["Si", 0.167, 0.667, 0.0563], ["Si", 0.3337, 0.0013, 0.0564], ["Si", 0.1667, 0.1663, 0.0567], ["Si", 0.3343, 0.5014, 0.0565], ["Si", 0.4997, 0.8335, 0.0558], ["Si", 0.4993, 0.3336, 0.0558], ["Si", 0.6669, 0.6667, 0.0563], ["Si", 0.8336, 0.0006, 0.0567], ["Si", 0.6666, 0.1674, 0.0569], ["Si", 0.8339, 0.5005, 0.0565], ["Si", 0.0003, 0.8338, 0.056], ["Si", 0.9997, 0.3342, 0.0569], ["C", 0.1667, 0.5, 0.0706], ["C", 0.3333, 0.8333, 0.0706], ["C", 0.1667, 1.0, 0.0706], ["C", 0.3333, 0.3333, 0.0706], ["C", 0.5, 0.6667, 0.0706], ["C", 0.5, 0.1667, 0.0706], ["C", 0.6667, 0.5, 0.0706], ["C", 0.8333, 0.8333, 0.0706], ["C", 0.6667, 1.0, 0.0706], ["C", 0.8333, 0.3333, 0.0706], ["C", 0.0, 0.6667, 0.0706], ["C", 0.0, 0.1667, 0.0706], ["Si", 0.1667, 0.5, 0.1132], ["Si", 0.3333, 0.8333, 0.1132], ["Si", 0.1667, 1.0, 0.1132], ["Si", 0.3333, 0.3333, 0.1132], ["Si", 0.5, 0.6667, 0.1132], ["Si", 0.5, 0.1667, 0.1132], ["Si", 0.6667, 0.5, 0.1132], ["Si", 0.8333, 0.8333, 0.1132], ["Si", 0.6667, 1.0, 0.1132], ["Si", 0.8333, 0.3333, 0.1132], ["Si", 0.0, 0.6667, 0.1132], ["Si", 0.0, 0.1667, 0.1132], ["C", 0.1667, 0.6667, 0.1274], ["C", 0.3333, 0.0, 0.1274], ["C", 0.1667, 0.1667, 0.1274], ["C", 0.3333, 0.5, 0.1274], ["C", 0.5, 0.8333, 0.1274], ["C", 0.5, 0.3333, 0.1274], ["C", 0.6667, 0.6667, 0.1274], ["C", 0.8333, 0.0, 0.1274], ["C", 0.6667, 0.1667, 0.1274], ["C", 0.8333, 0.5, 0.1274], ["C", 0.0, 0.8333, 0.1274], ["C", 0.0, 0.3333, 0.1274], ["Si", 0.1667, 0.6667, 0.1698], ["Si", 0.3333, 0.0, 0.1698], ["Si", 0.1667, 0.1667, 0.1698], ["Si", 0.3333, 0.5, 0.1698], ["Si", 0.5, 0.8333, 0.1698], ["Si", 0.5, 0.3333, 0.1698], ["Si", 0.6667, 0.6667, 0.1698], ["Si", 0.8333, 0.0, 0.1698], ["Si", 0.6667, 0.1667, 0.1698], ["Si", 0.8333, 0.5, 0.1698], ["Si", 0.0, 0.8333, 0.1698], ["Si", 0.0, 0.3333, 0.1698], ["C", 1.0, 0.5, 0.1838], ["C", 0.1667, 0.8333, 0.1838], ["C", 0.0, 0.0, 0.1838], ["C", 0.1667, 0.3333, 0.1838], ["C", 0.3333, 0.6667, 0.1838], ["C", 0.3333, 0.1667, 0.1838], ["C", 0.5, 0.5, 0.1838], ["C", 0.6667, 0.8333, 0.1838], ["C", 0.5, 1.0, 0.1838], ["C", 0.6667, 0.3333, 0.1838], ["C", 0.8333, 0.6667, 0.1838], ["C", 0.8333, 0.1667, 0.1838], ["Si", 1.0, 0.5, 0.2264], ["Si", 0.1667, 0.8333, 0.2264], ["Si", 0.0, 0.0, 0.2264], ["Si", 0.1667, 0.3333, 0.2264], ["Si", 0.3333, 0.6667, 0.2264], ["Si", 0.3333, 0.1667, 0.2264], ["Si", 0.5, 0.5, 0.2264], ["Si", 0.6667, 0.8333, 0.2264], ["Si", 0.5, 1.0, 0.2264], ["Si", 0.6667, 0.3333, 0.2264], ["Si", 0.8333, 0.6667, 0.2264], ["Si", 0.8333, 0.1667, 0.2264], ["C", 0.1667, 0.6667, 0.2405], ["C", 0.3333, 0.0, 0.2405], ["C", 0.1667, 0.1667, 0.2405], ["C", 0.3333, 0.5, 0.2405], ["C", 0.5, 0.8333, 0.2405], ["C", 0.5, 0.3333, 0.2405], ["C", 0.6667, 0.6667, 0.2405], ["C", 0.8333, 0.0, 0.2405], ["C", 0.6667, 0.1667, 0.2405], ["C", 0.8333, 0.5, 0.2405], ["C", 0.0, 0.8333, 0.2405], ["C", 0.0, 0.3333, 0.2405], ["H", 0.1667, 0.6667, 0.2646], ["H", 0.3333, 0.0, 0.2646], ["H", 0.1667, 0.1667, 0.2646], ["H", 0.3333, 0.5, 0.2646], ["H", 0.5, 0.8333, 0.2646], ["H", 0.5, 0.3333, 0.2646], ["H", 0.6667, 0.6667, 0.2646], ["H", 0.8333, 0.0, 0.2646], ["H", 0.6667, 0.1667, 0.2646], ["H", 0.8333, 0.5, 0.2646], ["H", 0.0, 0.8333, 0.2646], ["H", 0.0, 0.3333, 0.2646], ["Al", 0.7979, 0.8296, 0.8755], ["O", 0.3049, 0.2508, 0.7042], ["Al", 0.3281, 0.8972, 0.8737], ["O", 0.6961, 0.8408, 0.9634], ["Al", 0.2736, 0.6003, 0.8346], ["O", 0.6632, 0.6459, 0.8624], ["O", 0.8557, 0.5384, 0.8644], ["N", 0.8048, 0.649, 0.6553], ["O", 0.7911, 0.2374, 0.8543], ["O", 0.1885, 0.5513, 0.7], ["O", 0.9653, 0.6369, 0.768], ["Al", 0.0202, 0.6924, 0.8747], ["O", 0.7627, 0.4071, 0.7485], ["Al", 0.1799, 0.7676, 0.8061], ["N", 0.6982, 0.0371, 0.8073], ["O", 0.9905, 0.1735, 0.9235], ["N", 0.1609, 0.5909, 0.7983], ["Al", 0.116, 0.9563, 0.841], ["Al", 0.4713, 0.1527, 0.8442], ["Si", 0.2336, 0.4072, 0.8898], ["O", 0.126, 0.2747, 0.8687], ["Al", 0.3646, 0.6455, 0.7175], ["N", 0.7188, 0.9347, 0.8623], ["O", 0.5955, 0.3368, 0.8575], ["Al", 0.8488, 0.5079, 0.9374], ["O", 0.9279, 0.6397, 0.7021], ["Al", 0.4447, 0.7732, 0.7802], ["O", 0.9982, 0.0235, 0.9628], ["N", 0.7356, 0.6666, 0.7512], ["O", 0.678, 0.3421, 0.9635], ["O", 0.5056, 0.1848, 0.9203], ["N", 0.504, 0.4863, 0.6541], ["O", 0.6509, 0.8196, 0.6507], ["N", 0.6339, 0.8816, 0.7569], ["O", 0.8285, 0.1765, 0.9645], ["N", 0.3178, 0.3523, 0.9156], ["N", 0.189, 0.7422, 0.8511], ["O", 0.7771, 0.2937, 0.6988], ["O", 0.193, 0.2862, 0.7599], ["Al", 0.6667, 0.1884, 0.939], ["O", 0.4899, 0.3791, 0.7564], ["N", 0.4749, 0.7504, 0.8215], ["O", 0.0232, 0.3737, 0.7581], ["Si", 0.5915, 0.9209, 0.8371], ["Al", 0.1556, 0.1806, 0.6765], ["O", 0.0098, 0.6534, 0.9138], ["N", 0.3812, 0.6009, 0.7565], ["N", 0.5434, 0.1229, 0.7381], ["O", 0.5256, 0.5265, 0.8013], ["Al", 0.0136, 0.2092, 0.7448], ["O", 0.8306, 0.1468, 0.6513], ["O", 0.823, 0.6494, 0.9626], ["Al", 0.9524, 0.8026, 0.6763], ["O", 0.6834, 0.3151, 0.6506], ["N", 0.312, 0.1617, 0.9585], ["O", 0.3385, 0.7095, 0.6525], ["O", 0.3334, 0.1779, 0.6535], ["Al", 0.4237, 0.0723, 0.7733], ["O", 0.6954, 0.0533, 0.9186], ["Si", 0.7693, 0.946, 0.7874], ["Al", 0.4706, 0.3323, 0.9344], ["O", 0.5276, 0.0037, 0.6529], ["Al", 0.6801, 0.5023, 0.8777], ["Al", 0.1404, 0.2626, 0.8307], ["Al", 0.2102, 0.4583, 0.7775], ["Al", 0.9811, 0.3382, 0.9357], ["N", 0.5164, 0.0071, 0.8581], ["O", 0.9776, 0.8442, 0.8678], ["O", 0.7512, 0.5174, 0.8092], ["Al", 0.6905, 0.6769, 0.9419], ["Al", 0.9763, 0.483, 0.7799], ["N", 0.1638, 0.3284, 0.6543], ["Al", 0.3595, 0.0194, 0.9406], ["Al", 0.6045, 0.6745, 0.8261], ["N", 0.9942, 0.4885, 0.6571], ["N", 0.4976, 0.1996, 0.8046], ["O", 0.1516, 0.1121, 0.8192], ["Al", 0.6356, 0.6572, 0.6701], ["O", 0.9767, 0.2058, 0.8134], ["O", 0.6056, 0.3783, 0.7008], ["N", 0.5037, 0.5185, 0.959], ["Al", 0.539, 0.5674, 0.7617], ["Al", 0.8259, 0.004, 0.9374], ["O", 0.1588, 0.4658, 0.9167], ["O", 0.524, 0.6845, 0.6964], ["Al", 0.5695, 0.3869, 0.7946], ["Al", 0.1616, 0.6556, 0.6711], ["Al", 0.8618, 0.7046, 0.7934], ["O", 0.1997, 0.8443, 0.9635], ["O", 0.8484, 0.3513, 0.8061], ["Al", 0.3181, 0.2478, 0.7438], ["O", 0.1307, 0.7998, 0.6567], ["N", 0.9257, 0.015, 0.7629], ["Al", 0.6967, 0.0775, 0.8802], ["O", 0.2997, 0.8692, 0.9134], ["N", 0.0618, 0.8493, 0.8046], ["Al", 0.8191, 0.4814, 0.6743], ["N", 0.0072, 0.1955, 0.703], ["O", 0.3571, 0.8831, 0.783], ["N", 0.0071, 0.996, 0.6581], ["N", 0.0077, 0.5106, 0.9604], ["Al", 0.5146, 0.8394, 0.6747], ["O", 0.3204, 0.5521, 0.8696], ["O", 0.2539, 0.4307, 0.8152], ["O", 0.6807, 0.0048, 0.6949], ["Al", 0.5722, 0.9721, 0.7293], ["Al", 0.8446, 0.5914, 0.7382], ["Al", 0.3188, 0.4911, 0.9446], ["Al", 0.0959, 0.018, 0.7837], ["Al", 0.779, 0.8451, 0.7384], ["O", 0.2897, 0.0382, 0.8595], ["Al", 0.1601, 0.6894, 0.9389], ["O", 0.6776, 0.51, 0.9171], ["O", 0.3129, 0.6494, 0.9608], ["Si", 0.8297, 0.1995, 0.8205], ["Al", 0.6892, 0.1585, 0.6702], ["Al", 0.4515, 0.3301, 0.6774], ["Si", 0.6581, 0.289, 0.7246], ["Al", 0.1519, 0.1857, 0.9419], ["O", 0.8249, 0.3396, 0.9195], ["O", 0.2584, 0.0755, 0.7605], ["O", 0.8366, 0.8601, 0.7003], ["O", 0.5097, 0.0341, 0.9636], ["Al", 0.7719, 0.4003, 0.8372], ["O", 0.4126, 0.8316, 0.7093], ["O", 0.1721, 0.3388, 0.9658], ["N", 0.7698, 0.809, 0.8066], ["Al", 0.8673, 0.0321, 0.6816], ["O", 0.7877, 0.8288, 0.9154], ["Al", 0.0638, 0.3726, 0.6811]]}, "definitions": "The barrier for holes is the channel's valence edge less the insulator's, and that for electrons is the insulator's conduction edge less the channel's. By our own rule, the glass's valence edge passes over one filled level for every 20 anions, which in oxides usually puts it 0.2 to 0.7 eV under the highest, and with nitrogen can put it further. Its conduction edge passes over up to as many empty levels that are spread over fewer than ten atoms.", "run_times": ["r²SCAN and HSE06 on the channel's crystal (8 atoms): 8 s on 16 vCPUs (Intel Xeon).", "melt, quench and vibrations of the glass with PET-MAD, 6 runs (129 atoms): 1,399 to 3,285 s each on 4 vCPUs (AMD EPYC, Intel Xeon).", "r²SCAN relaxation of the glass in the DFT code, 6 runs (129 atoms): 130 to 382 s each on 16 vCPUs (Intel Xeon).", "levels of the glass in the DFT code, once with HSE06 and twice with dielectric-dependent PBE0, 6 runs (129 atoms): 133 to 316 s each on 16 vCPUs (AMD EPYC, Intel Xeon).", "melt and quench of the insulator on the channel with PET-MAD, 10 runs (298 atoms): 818 to 1,655 s each on 16 vCPUs (AMD EPYC, Intel Xeon).", "r²SCAN relaxation of the stack in the DFT code, 10 runs (394 atoms): 141 to 521 s each on 16 vCPUs (AMD EPYC, Intel Xeon)."]}